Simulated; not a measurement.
{"formula": "NbCoRuGa", "space_group": "F-43m", "property": "Mössbauer parameters", "of": {"nucleus": "99Ru"}, "method": {"name": "r²SCAN", "program": "dft", "known_error": "In our tests its isomer shifts missed 11 measured ones by 0.06 mm/s on average, of a range of 1.9."}, "notes": ["The parameters are for atoms at rest. Velocities are for the γ ray of 89.4 keV. The coupling is eQVzz, for the excited level's tabulated quadrupole moment Q of +231 mb (Stone, IAEA, INDC(NDS)-0833, 2021).", "The hyperfine field rests on the calculated magnetic order, leaves out its orbital and dipolar parts, which can be as large, and isn't given as a value. In our tests on two oxides, with parallel spins, it was 0.9 and 2.9 times the measured one.", "The isomer shift is against Ru metal, from the density at the nucleus by a straight line that is fitted to the measured shifts of 11 sites. Four of those are complex ions, which we calculated in salts of our own choice. We haven't compared this nucleus's calculated couplings with measured ones.", "The gradients are those of the magnetic state, whose order, uneven filling of the orbitals or slight distortion can give a site a gradient or an asymmetry that the structure's symmetry forbids.", "The remaining notes are on the crystal's structure and ground state.", "r²SCAN puts the magnetic metals Cr, Fe and Co too low in energy beside many of their compounds, so one that has been made can seem unstable, most of all where that element is among its competing phases.", "r²SCAN can give a metal moments that are too large, or that the real one lacks, and can choose the wrong order."], "structure": {"cell": {"a": 6.075}, "sites": [["Nb", "4a", 0, 0, 0], ["Co", "4c", 0.25, 0.25, 0.25], ["Ru", "4d", 0.75, 0.75, 0.75], ["Ga", "4b", 0.5, 0.5, 0.5]], "relaxed_in": "r²SCAN", "starting_structure": "a calculated one from the Alexandria database"}, "values": {"sites": {"Ru": {"isomer_shift_mm_per_s": -0.17, "quadrupole_coupling_mm_per_s": -0.04, "Vzz_1e21_V_per_m2": -0.53, "asymmetry": 0, "Vzz_axis": "along ⟨100⟩", "contact_hyperfine_field_T": null}}}, "ground_state": {"method": "r²SCAN", "program": "dft", "energy_above_hull_meV_per_atom": 67, "magnetic_order": "antiferromagnetic"}, "notes_on_the_results": {"notes": ["At Ru the calculation gives a contact hyperfine field of size 0.7 T.", "By Löwdin's projections, Ru's d orbitals hold 7.45 electrons, and dxy + dx²−y² − (dxz + dyz)/2 − dz² is −0.01, with z along the axis of Vzz. These counts move charge from anions to cations, so they compare only between sites with like neighbours, and to about 0.03 electron. A positive imbalance makes Vzz more positive, but uneven p orbitals, which aren't counted, often outweigh it.", "The structure's symmetry would allow no gradient at Ru, but the magnetic order, or a distortion too slight to be shown, breaks that symmetry.", "The remaining notes are on the crystal's structure and ground state.", "The crystal's relaxation began in space group I-4m2 with 4 atoms in the primitive cell, and ended within 0.03 Å of the higher symmetry of space group F-43m."]}, "run_times": {"this_property": ["r²SCAN single point with electric field gradients, 2 runs (8 atoms, spin-polarised): 32 s (1,694 k-points) and 61 s (3,528 k-points) on 16 vCPUs (AMD EPYC).", "r²SCAN single point (8 atoms, 768 k-points, spin-polarised): 4.0 min on 4 vCPUs (Intel Xeon).", "Together these used 41 vCPU-minutes."]}}